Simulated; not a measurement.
{"formula": "Ba2Mg4InSn3", "space_group": "P-4m2", "property": "orbital make-up of the electronic states", "method": {"name": "r²SCAN, with Löwdin's projections of the states", "program": "our DFT code", "known_error": "In our tests on 61 crystals, our DFT code and VASP agreed within 0.05 eV on a centre and 1 point on a share nine times in ten, but another choice of orbitals often changes a share by 10 to 60% of itself, and typically moves a centre by 0.1 eV, or by 0.3 for an early metal's d and 0.7 for a metal's p."}, "notes": ["Our DFT code projects the states on free atoms' orbitals, made orthogonal by Löwdin's method, and our own script averages over energy, so counts and shares are approximate.", "A shell's centre is the mean energy of the middle 80% of its filled states, over all its element's atoms, and its marks are the means around their 10% and 90% points. Its count includes its share of the bonds, so a formally empty shell has one too.", "Energies are from the Fermi level, and states are counted down to −17 eV. A shell may have gaps between its marks, so its centre is a mean and needn't be a level. Weight in a distant band can pull a mark far out, and the centre too.", "Densities of states are of both spins, and are converged to about 5%, except beside narrow peaks and in dips. Those at the Fermi level are averaged over about 0.1 eV, so beside a steep edge they take in its tail.", "The rest of the states lies in shells that aren't named, such as most elements' outer s, or in no orbital, as between the atoms. Most metals' empty p shells aren't projected on, so their neighbours' counts and shares take in part of that weight.", "The empty d shell of Ba is projected on for the shares, and not for the counts.", "The d shell of Ba is wide enough to take in part of the neighbours' states, so its weight at the Fermi level can be too high.", "These states are calculated without spin–orbit coupling, which would split Ba 5p, In 5p and Sn 5p."], "structure": {"cell": {"a": 4.866, "c": 12.349}, "sites": [["Ba", "2g", 0, 0.5, 0.249], ["Mg", "1a", 0, 0, 0], ["Mg", "1b", 0.5, 0.5, 0], ["Mg", "2g", 0, 0.5, 0.6356], ["In", "1c", 0.5, 0.5, 0.5], ["Sn", "1d", 0, 0, 0.5], ["Sn", "2g", 0, 0.5, 0.8652]], "relaxed_in": "r²SCAN", "starting_structure": "a calculated one from the Alexandria database"}, "values": {"filled_shells": {"Ba 5p": {"electrons_per_atom": 6.0, "centre_eV": -13.86, "lower_mark_eV": -13.9, "upper_mark_eV": -13.8}, "In 5s": {"electrons_per_atom": 1.6, "centre_eV": -5.08, "lower_mark_eV": -7.5, "upper_mark_eV": -1.6}, "In 5p": {"electrons_per_atom": 2.8, "centre_eV": -1.91, "lower_mark_eV": -6.3, "upper_mark_eV": -0.4}, "Sn 5s": {"electrons_per_atom": 1.7, "centre_eV": -7.15, "lower_mark_eV": -8.1, "upper_mark_eV": -3.9}, "Sn 5p": {"electrons_per_atom": 4.1, "centre_eV": -1.8, "lower_mark_eV": -3.9, "upper_mark_eV": -0.5}}, "states_at_the_fermi_level_per_eV_per_atom": 0.29, "mean_states_per_eV_per_atom_in_ranges_from_the_fermi_level": {"−1.5 to 0 eV": 0.59, "−0.3 to 0 eV": 0.33, "0 to 0.3 eV": 0.31, "0 to 1.5 eV": 0.24}, "shares_at_the_fermi_level_percent": {"Sn 5p": 48, "Ba 5d": 21, "In 5p": 17, "In 5s": 4, "Sn 5s": 2, "the rest": 7}, "states_at_the_fermi_level_per_eV_per_atom_of_its_element": {"Ba 5d": 0.31, "In 5s": 0.12, "In 5p": 0.51, "Sn 5s": 0.022, "Sn 5p": 0.46}}, "ground_state": {"method": "r²SCAN", "program": "our DFT code", "energy_above_hull_meV_per_atom": 1, "magnetic_order": "none"}, "notes_on_the_results": {"notes": ["Within 1.5 eV of the Fermi level the density of states, per eV and atom and averaged over about 0.1 eV, is highest (0.81) at −0.90 eV. It stays above half of that from −2.18 to −0.33 eV, which reaches beyond those 1.5 eV. Within 1.5 eV of the Fermi level it is lowest (0.003) at +0.55 eV."]}, "run_times": {"this_property": ["Our DFT code, r²SCAN single point with density of states, 2 runs (10 atoms, 147 k-points, 1,176-point k-mesh for the density of states): 34 to 39 s each on 16 vCPUs (AMD EPYC).", "Of these, the runs added for the analysis of the shells (methods run: r²SCAN) used 9.1 vCPU-minutes.", "Of these, the runs added for the analysis of the Fermi level (methods run: r²SCAN) used 10 vCPU-minutes.", "A calculation may also rest on runs that weren't added for it."]}}